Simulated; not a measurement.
{"material": "amorphous Al₄₄Si₂₆B₁₈Mg₁₂ oxynitride with 8% N", "nominal_atomic_percent": {"Al": 17.53, "B": 7.17, "Mg": 4.78, "N": 4.81, "O": 55.34, "Si": 10.36}, "how_its_cells_were_made": "The learned potential PET-MAD-S 1.6 cooled 6 melts of about 100 atoms (starting temperature 4000 to 4400 K) at 110 to 120 K/ps, with its pressure corrected to DFT's, to 45% of their starting temperature, and then to 300 K in a few ps. VASP, in r²SCAN+rVV10 without spin, then relaxed each glass's atoms and volume at 0 K. Springs kept the hot anions from pairing. So fast a quench leaves more disorder than a real glass has, and the composition may really crystallise or unmix.", "cell": "Number 4 of 6. One cell's values scatter about the glass's.", "atoms_in_the_cell": {"Al": 18, "B": 7, "Mg": 4, "N": 5, "O": 56, "Si": 11}, "structure": {"method": "A learned potential's quench, last relaxed in r²SCAN+rVV10 by our DFT code.", "cubic_cell_side_angstrom": 10.394, "positions_angstrom": {"Al": [[2.31, 8.99, 9.88], [0.47, 8.91, 3.15], [6.85, 8.3, 7.25], [7.49, 8.87, 1.52], [10.33, 4.93, 4.78], [3.14, 1.13, 4.79], [6.2, 5.13, 7.72], [3.5, 9.2, 3.0], [9.61, 6.47, 2.58], [7.9, 0.6, 6.82], [8.68, 2.79, 1.73], [2.39, 6.17, 9.96], [1.01, 7.27, 7.48], [3.0, 5.34, 7.11], [3.09, 2.0, 2.13], [5.89, 2.23, 0.98], [8.21, 0.49, 9.91], [5.49, 0.24, 9.02]], "B": [[6.9, 4.52, 0.03], [9.56, 8.9, 5.8], [4.86, 6.86, 8.73], [6.81, 6.37, 1.53], [4.6, 9.04, 0.55], [7.11, 0.94, 2.83], [4.76, 8.89, 5.14]], "Mg": [[2.81, 3.03, 9.97], [9.92, 7.71, 0.01], [9.22, 0.55, 3.89], [2.08, 9.48, 6.42]], "N": [[7.56, 6.2, 6.81], [4.83, 8.31, 3.81], [0.76, 6.05, 3.65], [7.23, 3.45, 0.91], [3.59, 5.8, 3.74]], "O": [[2.06, 8.32, 3.66], [5.61, 3.57, 6.93], [1.84, 5.89, 8.3], [9.98, 8.09, 1.99], [9.88, 5.78, 0.91], [0.46, 2.52, 7.49], [0.16, 3.22, 4.95], [6.25, 4.36, 9.25], [6.85, 10.09, 8.04], [3.98, 1.92, 6.06], [10.26, 5.69, 6.39], [4.5, 1.58, 8.57], [6.03, 7.54, 8.66], [6.53, 0.95, 10.27], [7.65, 10.08, 2.81], [1.5, 7.53, 0.06], [7.72, 7.21, 2.16], [3.27, 3.73, 8.17], [3.41, 8.92, 1.26], [0.26, 8.57, 6.48], [1.52, 0.94, 5.56], [5.87, 1.29, 2.48], [2.09, 8.64, 8.15], [10.19, 3.57, 2.05], [9.75, 6.92, 8.49], [5.22, 3.55, 4.35], [8.08, 1.92, 3.15], [4.19, 2.6, 0.91], [2.29, 6.87, 5.95], [10.34, 3.43, 9.86], [0.99, 10.12, 10.32], [3.22, 0.53, 3.09], [8.44, 9.23, 0.05], [5.56, 8.6, 6.16], [4.63, 6.01, 7.58], [8.32, 9.14, 6.41], [9.7, 9.12, 4.46], [6.13, 6.14, 4.63], [0.42, 0.22, 2.59], [8.67, 1.56, 8.48], [7.54, 3.95, 5.37], [1.72, 1.91, 1.01], [3.68, 9.81, 5.32], [4.23, 9.57, 9.69], [2.9, 2.91, 3.62], [5.82, 8.85, 1.0], [8.8, 4.24, 8.03], [9.36, 1.08, 5.85], [5.59, 6.14, 2.07], [1.92, 4.67, 0.44], [2.95, 4.3, 5.74], [8.74, 5.68, 4.1], [9.37, 1.32, 0.73], [7.2, 5.83, 0.36], [6.74, 1.48, 5.78], [4.04, 6.75, 9.79]], "Si": [[0.32, 2.0, 5.95], [5.06, 6.66, 3.53], [0.53, 0.77, 1.04], [9.64, 2.93, 8.49], [3.67, 4.17, 4.33], [9.11, 5.78, 7.53], [4.24, 2.67, 7.43], [0.32, 4.4, 0.76], [7.5, 5.57, 5.15], [2.15, 6.68, 4.28], [6.25, 2.97, 5.48]]}}, "density": {"method": "The volume that VASP's r²SCAN+rVV10 gave after the learned potential's quench.", "known_error": "It was 4% from the measured density (root mean square) in 45 oxide glasses and dense films.", "g_per_cm3": 2.86}, "thermal_conductivity": {"method": "Calculated by the harmonic theory of Allen and Feldman, in r²SCAN+rVV10 without spin, by our plane-wave PAW DFT code. That relaxed the cell's atoms again at its volume, to 0.003 eV/Å, and found its force constants by perturbation theory, at 500 eV and Γ. They were interpolated to 4×4×4 wavevectors, with the long-ranged forces of the Born charges. A mode's diffusivity sums its couplings to the others by the heat flux, and we gave that sum's delta function a Gaussian's standard deviation of 1.6 meV, which is four spacings of the lower half of the modes. The modes have Bose–Einstein statistics, and the structure is frozen at every temperature. Anharmonicity, the long free paths of sound waves, any electrons' heat and a film's interfaces are left out.", "known_error": "It usually reads low, and it failed its check on films. For about 55 bulk oxide glasses at room temperature, it gave a median 0.8 of the measured value, and 0.65 to 1.1 for eight in ten. About a quarter of those were measured as diffusivities, which we multiplied by our own heat capacities. For 19 oxide and nitride films the median was 0.8 too, but that range was 0.5 to 1.6, and it predicted the changes between one laboratory's films no better than assuming none. In–Zn and In–Ga–Zn oxides read 0.45 to 0.75, and no oxide of Hf or Zr could be checked. Other temperatures are nearly unchecked, and the cold values can be much lower still, as Si₃N₄'s was at 100 K.", "at_300_k_w_per_m_k": 1.15, "along_x_y_and_z_at_300_k_w_per_m_k": [1.23, 1.15, 1.07], "by_temperature_w_per_m_k": {"100 K": 0.509, "150 K": 0.752, "200 K": 0.927, "250 K": 1.05, "300 K": 1.15, "400 K": 1.27, "500 K": 1.34, "600 K": 1.39}}, "dielectric_response": {"method": "Perturbation theory in r²SCAN+rVV10 by our DFT code, on a shifted 2×2×2 mesh, with the ions' part from the harmonic modes at Γ. One soft mode can dominate that part in a cell.", "known_error": "These weren't themselves checked against measurements. In 356 oxide cells both constants were a median 2% above those of a method in VASP, whose static constant erred by about 25% against measured oxides. That one was 1.6 to 1.8 times too high for five of nine films with much La or Zr, and only 0.4 to 0.6 of the four highest measured constants, those of Nb₂O₅, SrTa₂O₆, LaLuO₃ and a bismuth borate.", "electronic_dielectric_constant": 2.73, "static_dielectric_constant": 7.61, "mean_born_charges_e": {"Al": 2.81, "B": 2.13, "Mg": 2.11, "N": -2.04, "O": -1.76, "Si": 3.18}}, "run_times": ["r²SCAN+rVV10 relaxation, perturbation theory with a field and Allen–Feldman sums in our DFT code (101 atoms): 380 s on 16 vCPUs (AMD EPYC)."]}